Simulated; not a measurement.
{"material": "amorphous Sr₀.₇Al₀.₃O₀.₈₄N₀.₂₁ on 4H-SiC", "family": "amorphous insulators on GaN and silicon carbide", "design": {"channel": "4H-SiC", "host": "Sr", "guest": "Al", "share": 0.3, "nitrogen": 0.2}, "what": "one periodic stack of amorphous Sr₀.₇Al₀.₃O₀.₈₄N₀.₂₁ and 4H-SiC(0001), with two interfaces", "formula": "Al15Sr35C120H24N13O50Si120", "method": "Quenched from the melt with the learned potential PET-MAD, and partly relaxed in r²SCAN with the channel's inner planes held. The barriers use this stack's line-up, HSE06 edges for the channel, and dielectric-dependent PBE0 edges for the vibrating glass. The channel is two mirrored halves, whose backs are capped with hydrogen and face each other across a gap.", "check_against_measurements": {"summary": "Barriers for holes were compared with 18 photoemission values from three groups, mostly of simple oxides on GaN. A change of insulator within one group's values was 0.63 eV off, against 1.03 eV for predicting no change, but among the metal oxides alone it was hardly better than predicting no change. Barriers for electrons failed the same check (1.6 eV off, no better than no change), and oxynitrides, the interface's own dipole and the other properties are unchecked.", "properties": {"barrier for holes": {"bar": "missed, with an error in a change of 0.63 eV, where 0.5 was allowed and predicting no change gives 1.03", "least_change_taken_as_resolved": "0.65 eV"}}, "failed": {"barrier for electrons": "an error in a change of 1.63 eV, against a bar of 0.50 and 1.60 for predicting no change"}}, "known_limit": "Against 12 measured cases on GaN and SiC, ten of this method's conduction edges were within about 0.8 eV, as often high as low. MgO's was about 3 eV too low, and that of an oxide of Al and Ti 1.5 eV too high. So a change in the barrier for electrons between insulators was no better than predicting none.", "caveats": ["By our own rule, a cell is partly crystallised if its cations' strongest Bragg peak is over half a perfect crystal's. Glassy ones have 0.15 to 0.4 of it, and some lie between.", "The hybrid's gaps of these glasses can miss those of real films by about 2 eV either way. Silica's is 9.9 eV against a measured 8.9 (Afanas'ev and Stesmans, 2000), and MgO's barriers on GaN are 2.3 eV for holes and 0.1 for electrons, against a measured 1.2 and 2.8 (Supardan and colleagues, 2019)."], "quench_ps": 13.8, "partly_crystallised": false, "strongest_bragg_peak_of_the_cations": 0.271, "barriers_ev": {"electrons": 0.596, "holes": -0.629}, "r2scan_gap_at_one_k_point_ev": 0.33, "largest_force_left_ev_angstrom": 0.525, "structure_from_learned_potential": {"lattice_angstrom": [[9.228, 5.328, 0.0], [-9.228, 5.328, 0.0], [0.0, 0.0, 49.072]], "sites_fractional": [["Si", 0.9993, 0.5006, 0.558], ["Si", 0.1664, 0.8319, 0.5603], ["Si", 0.9971, 0.0009, 0.5616], ["Si", 0.1634, 0.3325, 0.5599], ["Si", 0.3313, 0.6691, 0.5565], ["Si", 0.3338, 0.1687, 0.5617], ["Si", 0.501, 0.5032, 0.5564], ["Si", 0.6693, 0.8378, 0.5598], ["Si", 0.4987, 0.0014, 0.5499], ["Si", 0.6658, 0.3365, 0.5602], ["Si", 0.8328, 0.6668, 0.558], ["Si", 0.8353, 0.1677, 0.5588], ["C", 0.165, 0.6682, 0.5452], ["C", 0.3307, 0.0016, 0.5461], ["C", 0.166, 0.1656, 0.5477], ["C", 0.332, 0.5002, 0.5453], ["C", 0.5013, 0.8346, 0.5451], ["C", 0.4986, 0.3336, 0.5465], ["C", 0.667, 0.67, 0.5452], ["C", 0.8339, 0.0008, 0.5458], ["C", 0.6671, 0.1697, 0.5459], ["C", 0.8321, 0.4998, 0.5457], ["C", 0.001, 0.8358, 0.5472], ["C", 0.9997, 0.3343, 0.5452], ["Si", 0.1655, 0.6665, 0.507], ["Si", 0.3316, 0.0004, 0.5068], ["Si", 0.1662, 0.1663, 0.5084], ["Si", 0.3323, 0.4991, 0.507], ["Si", 0.5008, 0.8329, 0.5062], ["Si", 0.4994, 0.3332, 0.5076], ["Si", 0.6672, 0.6677, 0.507], ["Si", 0.8344, 0.0, 0.5076], ["Si", 0.6679, 0.1683, 0.5066], ["Si", 0.8328, 0.4998, 0.5073], ["Si", 0.0001, 0.8341, 0.508], ["Si", 0.0004, 0.3333, 0.5072], ["C", 0.1667, 0.5, 0.4944], ["C", 0.3333, 0.8333, 0.4944], ["C", 0.1667, 1.0, 0.4944], ["C", 0.3333, 0.3333, 0.4944], ["C", 0.5, 0.6667, 0.4944], ["C", 0.5, 0.1667, 0.4944], ["C", 0.6667, 0.5, 0.4944], ["C", 0.8333, 0.8333, 0.4944], ["C", 0.6667, 1.0, 0.4944], ["C", 0.8333, 0.3333, 0.4944], ["C", 0.0, 0.6667, 0.4944], ["C", 0.0, 0.1667, 0.4944], ["Si", 0.1667, 0.5, 0.4558], ["Si", 0.3333, 0.8333, 0.4558], ["Si", 0.1667, 1.0, 0.4558], ["Si", 0.3333, 0.3333, 0.4558], ["Si", 0.5, 0.6667, 0.4558], ["Si", 0.5, 0.1667, 0.4558], ["Si", 0.6667, 0.5, 0.4558], ["Si", 0.8333, 0.8333, 0.4558], ["Si", 0.6667, 1.0, 0.4558], ["Si", 0.8333, 0.3333, 0.4558], ["Si", 0.0, 0.6667, 0.4558], ["Si", 0.0, 0.1667, 0.4558], ["C", 0.1667, 0.6667, 0.443], ["C", 0.3333, 0.0, 0.443], ["C", 0.1667, 0.1667, 0.443], ["C", 0.3333, 0.5, 0.443], ["C", 0.5, 0.8333, 0.443], ["C", 0.5, 0.3333, 0.443], ["C", 0.6667, 0.6667, 0.443], ["C", 0.8333, 0.0, 0.443], ["C", 0.6667, 0.1667, 0.443], ["C", 0.8333, 0.5, 0.443], ["C", 0.0, 0.8333, 0.443], ["C", 0.0, 0.3333, 0.443], ["Si", 0.1667, 0.6667, 0.4045], ["Si", 0.3333, 0.0, 0.4045], ["Si", 0.1667, 0.1667, 0.4045], ["Si", 0.3333, 0.5, 0.4045], ["Si", 0.5, 0.8333, 0.4045], ["Si", 0.5, 0.3333, 0.4045], ["Si", 0.6667, 0.6667, 0.4045], ["Si", 0.8333, 0.0, 0.4045], ["Si", 0.6667, 0.1667, 0.4045], ["Si", 0.8333, 0.5, 0.4045], ["Si", 0.0, 0.8333, 0.4045], ["Si", 0.0, 0.3333, 0.4045], ["C", 1.0, 0.5, 0.3918], ["C", 0.1667, 0.8333, 0.3918], ["C", 0.0, 0.0, 0.3918], ["C", 0.1667, 0.3333, 0.3918], ["C", 0.3333, 0.6667, 0.3918], ["C", 0.3333, 0.1667, 0.3918], ["C", 0.5, 0.5, 0.3918], ["C", 0.6667, 0.8333, 0.3918], ["C", 0.5, 1.0, 0.3918], ["C", 0.6667, 0.3333, 0.3918], ["C", 0.8333, 0.6667, 0.3918], ["C", 0.8333, 0.1667, 0.3918], ["Si", 1.0, 0.5, 0.3532], ["Si", 0.1667, 0.8333, 0.3532], ["Si", 0.0, 0.0, 0.3532], ["Si", 0.1667, 0.3333, 0.3532], ["Si", 0.3333, 0.6667, 0.3532], ["Si", 0.3333, 0.1667, 0.3532], ["Si", 0.5, 0.5, 0.3532], ["Si", 0.6667, 0.8333, 0.3532], ["Si", 0.5, 1.0, 0.3532], ["Si", 0.6667, 0.3333, 0.3532], ["Si", 0.8333, 0.6667, 0.3532], ["Si", 0.8333, 0.1667, 0.3532], ["C", 0.1667, 0.6667, 0.3404], ["C", 0.3333, 0.0, 0.3404], ["C", 0.1667, 0.1667, 0.3404], ["C", 0.3333, 0.5, 0.3404], ["C", 0.5, 0.8333, 0.3404], ["C", 0.5, 0.3333, 0.3404], ["C", 0.6667, 0.6667, 0.3404], ["C", 0.8333, 0.0, 0.3404], ["C", 0.6667, 0.1667, 0.3404], ["C", 0.8333, 0.5, 0.3404], ["C", 0.0, 0.8333, 0.3404], ["C", 0.0, 0.3333, 0.3404], ["H", 0.1667, 0.6667, 0.3186], ["H", 0.3333, 0.0, 0.3186], ["H", 0.1667, 0.1667, 0.3186], ["H", 0.3333, 0.5, 0.3186], ["H", 0.5, 0.8333, 0.3186], ["H", 0.5, 0.3333, 0.3186], ["H", 0.6667, 0.6667, 0.3186], ["H", 0.8333, 0.0, 0.3186], ["H", 0.6667, 0.1667, 0.3186], ["H", 0.8333, 0.5, 0.3186], ["H", 0.0, 0.8333, 0.3186], ["H", 0.0, 0.3333, 0.3186], ["Si", 0.0014, 0.5245, 0.0024], ["Si", 0.1456, 0.8151, 0.0044], ["Si", 0.0012, 0.0089, 0.9988], ["Si", 0.1722, 0.3387, 0.9997], ["Si", 0.331, 0.6686, 0.9998], ["Si", 0.3246, 0.1579, 0.9961], ["Si", 0.508, 0.5006, 0.9966], ["Si", 0.6694, 0.8377, 0.9982], ["Si", 0.498, 0.0005, 0.9973], ["Si", 0.6632, 0.3278, 0.0068], ["Si", 0.8535, 0.6695, 0.0013], ["Si", 0.832, 0.1728, 0.9952], ["C", 0.1711, 0.6676, 0.0166], ["C", 0.3244, 0.9915, 0.0108], ["C", 0.1672, 0.17, 0.0126], ["C", 0.341, 0.5042, 0.0115], ["C", 0.501, 0.8341, 0.0119], ["C", 0.4953, 0.3287, 0.0112], ["C", 0.6754, 0.6689, 0.0098], ["C", 0.8341, 0.0065, 0.0112], ["C", 0.6659, 0.1634, 0.0132], ["C", 0.8266, 0.4958, 0.0152], ["C", 0.9977, 0.8436, 0.0149], ["C", 0.0011, 0.3445, 0.0094], ["Si", 0.1683, 0.6667, 0.0534], ["Si", 0.3317, 0.9984, 0.0504], ["Si", 0.1668, 0.1669, 0.0508], ["Si", 0.3354, 0.501, 0.0505], ["Si", 0.5002, 0.8337, 0.0505], ["Si", 0.4978, 0.3323, 0.0511], ["Si", 0.6683, 0.6676, 0.0502], ["Si", 0.8334, 0.0016, 0.0502], ["Si", 0.6668, 0.1648, 0.0516], ["Si", 0.8322, 0.4993, 0.0532], ["Si", 0.9993, 0.8362, 0.0525], ["Si", 0.9999, 0.3351, 0.0501], ["C", 0.1667, 0.5, 0.064], ["C", 0.3333, 0.8333, 0.064], ["C", 0.1667, 1.0, 0.064], ["C", 0.3333, 0.3333, 0.064], ["C", 0.5, 0.6667, 0.064], ["C", 0.5, 0.1667, 0.064], ["C", 0.6667, 0.5, 0.064], ["C", 0.8333, 0.8333, 0.064], ["C", 0.6667, 1.0, 0.064], ["C", 0.8333, 0.3333, 0.064], ["C", 0.0, 0.6667, 0.064], ["C", 0.0, 0.1667, 0.064], ["Si", 0.1667, 0.5, 0.1026], ["Si", 0.3333, 0.8333, 0.1026], ["Si", 0.1667, 1.0, 0.1026], ["Si", 0.3333, 0.3333, 0.1026], ["Si", 0.5, 0.6667, 0.1026], ["Si", 0.5, 0.1667, 0.1026], ["Si", 0.6667, 0.5, 0.1026], ["Si", 0.8333, 0.8333, 0.1026], ["Si", 0.6667, 1.0, 0.1026], ["Si", 0.8333, 0.3333, 0.1026], ["Si", 0.0, 0.6667, 0.1026], ["Si", 0.0, 0.1667, 0.1026], ["C", 0.1667, 0.6667, 0.1155], ["C", 0.3333, 0.0, 0.1155], ["C", 0.1667, 0.1667, 0.1155], ["C", 0.3333, 0.5, 0.1155], ["C", 0.5, 0.8333, 0.1155], ["C", 0.5, 0.3333, 0.1155], ["C", 0.6667, 0.6667, 0.1155], ["C", 0.8333, 0.0, 0.1155], ["C", 0.6667, 0.1667, 0.1155], ["C", 0.8333, 0.5, 0.1155], ["C", 0.0, 0.8333, 0.1155], ["C", 0.0, 0.3333, 0.1155], ["Si", 0.1667, 0.6667, 0.1539], ["Si", 0.3333, 0.0, 0.1539], ["Si", 0.1667, 0.1667, 0.1539], ["Si", 0.3333, 0.5, 0.1539], ["Si", 0.5, 0.8333, 0.1539], ["Si", 0.5, 0.3333, 0.1539], ["Si", 0.6667, 0.6667, 0.1539], ["Si", 0.8333, 0.0, 0.1539], ["Si", 0.6667, 0.1667, 0.1539], ["Si", 0.8333, 0.5, 0.1539], ["Si", 0.0, 0.8333, 0.1539], ["Si", 0.0, 0.3333, 0.1539], ["C", 1.0, 0.5, 0.1666], ["C", 0.1667, 0.8333, 0.1666], ["C", 0.0, 0.0, 0.1666], ["C", 0.1667, 0.3333, 0.1666], ["C", 0.3333, 0.6667, 0.1666], ["C", 0.3333, 0.1667, 0.1666], ["C", 0.5, 0.5, 0.1666], ["C", 0.6667, 0.8333, 0.1666], ["C", 0.5, 1.0, 0.1666], ["C", 0.6667, 0.3333, 0.1666], ["C", 0.8333, 0.6667, 0.1666], ["C", 0.8333, 0.1667, 0.1666], ["Si", 1.0, 0.5, 0.2052], ["Si", 0.1667, 0.8333, 0.2052], ["Si", 0.0, 0.0, 0.2052], ["Si", 0.1667, 0.3333, 0.2052], ["Si", 0.3333, 0.6667, 0.2052], ["Si", 0.3333, 0.1667, 0.2052], ["Si", 0.5, 0.5, 0.2052], ["Si", 0.6667, 0.8333, 0.2052], ["Si", 0.5, 1.0, 0.2052], ["Si", 0.6667, 0.3333, 0.2052], ["Si", 0.8333, 0.6667, 0.2052], ["Si", 0.8333, 0.1667, 0.2052], ["C", 0.1667, 0.6667, 0.2181], ["C", 0.3333, 0.0, 0.2181], ["C", 0.1667, 0.1667, 0.2181], ["C", 0.3333, 0.5, 0.2181], ["C", 0.5, 0.8333, 0.2181], ["C", 0.5, 0.3333, 0.2181], ["C", 0.6667, 0.6667, 0.2181], ["C", 0.8333, 0.0, 0.2181], ["C", 0.6667, 0.1667, 0.2181], ["C", 0.8333, 0.5, 0.2181], ["C", 0.0, 0.8333, 0.2181], ["C", 0.0, 0.3333, 0.2181], ["H", 0.1667, 0.6667, 0.2399], ["H", 0.3333, 0.0, 0.2399], ["H", 0.1667, 0.1667, 0.2399], ["H", 0.3333, 0.5, 0.2399], ["H", 0.5, 0.8333, 0.2399], ["H", 0.5, 0.3333, 0.2399], ["H", 0.6667, 0.6667, 0.2399], ["H", 0.8333, 0.0, 0.2399], ["H", 0.6667, 0.1667, 0.2399], ["H", 0.8333, 0.5, 0.2399], ["H", 0.0, 0.8333, 0.2399], ["H", 0.0, 0.3333, 0.2399], ["O", 0.5023, 0.5213, 0.5911], ["Sr", 0.4133, 0.2143, 0.7545], ["N", 0.8374, 0.169, 0.5931], ["Sr", 0.1675, 0.293, 0.6493], ["O", 0.032, 0.2833, 0.7584], ["Al", 0.335, 0.5165, 0.6027], ["O", 0.4001, 0.0463, 0.8685], ["O", 0.2507, 0.2305, 0.7238], ["N", 0.5055, 0.0145, 0.9635], ["O", 0.8633, 0.6554, 0.8416], ["O", 0.8008, 0.2292, 0.6956], ["O", 0.3444, 0.5427, 0.6367], ["Sr", 0.8478, 0.5163, 0.629], ["O", 0.047, 0.52, 0.7322], ["O", 0.3406, 0.162, 0.5947], ["O", 0.5888, 0.9226, 0.9163], ["Sr", 0.6736, 0.1956, 0.8664], ["Sr", 0.1606, 0.9752, 0.6283], ["Sr", 0.3816, 0.8447, 0.7577], ["O", 0.3844, 0.8868, 0.6539], ["O", 0.2951, 0.6629, 0.9675], ["Sr", 0.7892, 0.4507, 0.7203], ["N", 0.1828, 0.3597, 0.8302], ["O", 0.946, 0.0726, 0.8001], ["Sr", 0.0901, 0.7584, 0.8135], ["Sr", 0.7894, 0.1817, 0.7944], ["O", 0.9125, 0.7051, 0.7147], ["O", 0.1122, 0.8337, 0.9084], ["Al", 0.6326, 0.8465, 0.8878], ["O", 0.925, 0.3621, 0.8513], ["O", 0.6466, 0.9733, 0.7621], ["N", 0.9838, 0.371, 0.6444], ["O", 0.6607, 0.3305, 0.5929], ["Sr", 0.7512, 0.5102, 0.8011], ["Sr", 0.8521, 0.8076, 0.6753], ["Al", 0.118, 0.1764, 0.8187], ["N", 0.3147, 0.1503, 0.9618], ["O", 0.1753, 0.3306, 0.9665], ["O", 0.8146, 0.6576, 0.5911], ["Sr", 0.494, 0.1023, 0.6831], ["O", 0.15, 0.562, 0.9085], ["Al", 0.9893, 0.3374, 0.6075], ["Sr", 0.4816, 0.567, 0.7277], ["O", 0.6657, 0.845, 0.9646], ["N", 0.7689, 0.7943, 0.8919], ["O", 0.9988, 0.4961, 0.5915], ["Sr", 0.5742, 0.0609, 0.615], ["Sr", 0.4565, 0.7854, 0.8298], ["O", 0.5649, 0.4691, 0.7654], ["Sr", 0.9509, 0.5684, 0.8798], ["Sr", 0.7763, 0.0122, 0.7185], ["Sr", 0.6332, 0.5614, 0.8697], ["Sr", 0.2548, 0.8716, 0.9479], ["O", 0.2226, 0.1938, 0.787], ["Sr", 0.031, 0.4173, 0.9449], ["Sr", 0.0734, 0.3319, 0.7085], ["O", 0.1827, 0.6341, 0.8445], ["O", 0.0149, 0.0144, 0.9652], ["Al", 0.6755, 0.6779, 0.6063], ["O", 0.026, 0.7417, 0.6526], ["N", 0.7709, 0.0281, 0.6459], ["N", 0.9784, 0.9846, 0.7438], ["O", 0.0193, 0.4813, 0.7953], ["Al", 0.0536, 0.1337, 0.7681], ["N", 0.1663, 0.3504, 0.5947], ["O", 0.6552, 0.9519, 0.8581], ["N", 0.6732, 0.8392, 0.5947], ["O", 0.039, 0.0645, 0.6862], ["O", 0.3254, 0.4404, 0.6895], ["Sr", 0.3884, 0.4772, 0.796], ["O", 0.5298, 0.3303, 0.7088], ["Al", 0.8137, 0.2162, 0.6587], ["Sr", 0.5623, 0.2904, 0.9405], ["O", 0.9369, 0.7298, 0.7743], ["Al", 0.1219, 0.0482, 0.7163], ["Al", 0.0754, 0.4542, 0.8295], ["O", 0.6308, 0.7763, 0.7033], ["Sr", 0.3078, 0.7964, 0.8853], ["N", 0.0003, 0.6686, 0.9779], ["Al", 0.0085, 0.8206, 0.7433], ["Sr", 0.506, 0.3481, 0.6283], ["Sr", 0.2088, 0.422, 0.8805], ["Al", 0.6563, 0.0023, 0.949], ["O", 0.1742, 0.2268, 0.915], ["O", 0.3409, 0.6726, 0.5894], ["O", 0.6625, 0.2476, 0.6483], ["Sr", 0.1347, 0.7297, 0.6949], ["O", 0.6926, 0.4007, 0.8979], ["Sr", 0.1925, 0.0538, 0.8851], ["O", 0.4607, 0.6701, 0.8833], ["Sr", 0.848, 0.8795, 0.8436], ["Sr", 0.5307, 0.7586, 0.659], ["Sr", 0.7536, 0.8208, 0.7761], ["Al", 0.1721, 0.181, 0.9492], ["Sr", 0.458, 0.6468, 0.936], ["O", 0.3433, 0.8945, 0.8009], ["O", 0.1215, 0.0413, 0.8385], ["Sr", 0.8928, 0.8038, 0.932], ["O", 0.1799, 0.8335, 0.5928], ["N", 0.819, 0.1727, 0.9608], ["Sr", 0.3806, 0.1034, 0.8229], ["N", 0.2063, 0.9323, 0.7278], ["O", 0.9833, 0.0005, 0.5956], ["O", 0.6746, 0.6255, 0.6396], ["O", 0.6084, 0.6878, 0.8157], ["O", 0.296, 0.5806, 0.7631], ["Al", 0.1018, 0.4772, 0.7634], ["Sr", 0.1984, 0.6781, 0.6284], ["Al", 0.3663, 0.3018, 0.6942], ["O", 0.629, 0.2567, 0.8136], ["O", 0.5251, 0.4978, 0.9637], ["O", 0.3404, 0.2003, 0.6638], ["Al", 0.8251, 0.009, 0.6112]]}, "structure_after_r2scan": {"lattice_angstrom": [[9.228, 5.328, 0.0], [-9.228, 5.328, 0.0], [0.0, 0.0, 49.072]], "sites_fractional": [["Si", 0.9992, 0.4984, 0.5582], ["Si", 0.1664, 0.8298, 0.5602], ["Si", 0.9983, 0.9991, 0.5613], ["Si", 0.1641, 0.3316, 0.56], ["Si", 0.3316, 0.6673, 0.5568], ["Si", 0.3339, 0.1669, 0.5617], ["Si", 0.5012, 0.501, 0.5565], ["Si", 0.6703, 0.835, 0.5598], ["Si", 0.4984, 0.9996, 0.5494], ["Si", 0.6654, 0.335, 0.5602], ["Si", 0.8338, 0.6649, 0.5581], ["Si", 0.8364, 0.1657, 0.5587], ["C", 0.1653, 0.6659, 0.5454], ["C", 0.331, 0.9999, 0.5461], ["C", 0.1665, 0.1647, 0.5477], ["C", 0.3329, 0.4992, 0.5453], ["C", 0.5016, 0.8334, 0.5453], ["C", 0.4986, 0.3322, 0.5464], ["C", 0.6674, 0.6676, 0.5452], ["C", 0.8342, 0.9989, 0.5457], ["C", 0.667, 0.1677, 0.546], ["C", 0.8327, 0.4983, 0.5457], ["C", 0.0013, 0.8341, 0.547], ["C", 0.0001, 0.3331, 0.5452], ["Si", 0.1653, 0.6659, 0.5072], ["Si", 0.3316, 0.0002, 0.5068], ["Si", 0.1664, 0.1664, 0.5085], ["Si", 0.3322, 0.4987, 0.5071], ["Si", 0.5008, 0.8327, 0.5062], ["Si", 0.4994, 0.3331, 0.5077], ["Si", 0.6674, 0.6674, 0.5071], ["Si", 0.8344, 0.9996, 0.5077], ["Si", 0.6677, 0.1678, 0.5066], ["Si", 0.8329, 0.4996, 0.5075], ["Si", 0.0001, 0.8336, 0.5081], ["Si", 0.0006, 0.333, 0.5074], ["C", 0.1667, 0.5, 0.4944], ["C", 0.3333, 0.8333, 0.4944], ["C", 0.1667, 1.0, 0.4944], ["C", 0.3333, 0.3333, 0.4944], ["C", 0.5, 0.6667, 0.4944], ["C", 0.5, 0.1667, 0.4944], ["C", 0.6667, 0.5, 0.4944], ["C", 0.8333, 0.8333, 0.4944], ["C", 0.6667, 1.0, 0.4944], ["C", 0.8333, 0.3333, 0.4944], ["C", 0.0, 0.6667, 0.4944], ["C", 0.0, 0.1667, 0.4944], ["Si", 0.1667, 0.5, 0.4558], ["Si", 0.3333, 0.8333, 0.4558], ["Si", 0.1667, 1.0, 0.4558], ["Si", 0.3333, 0.3333, 0.4558], ["Si", 0.5, 0.6667, 0.4558], ["Si", 0.5, 0.1667, 0.4558], ["Si", 0.6667, 0.5, 0.4558], ["Si", 0.8333, 0.8333, 0.4558], ["Si", 0.6667, 1.0, 0.4558], ["Si", 0.8333, 0.3333, 0.4558], ["Si", 0.0, 0.6667, 0.4558], ["Si", 0.0, 0.1667, 0.4558], ["C", 0.1667, 0.6667, 0.443], ["C", 0.3333, 0.0, 0.443], ["C", 0.1667, 0.1667, 0.443], ["C", 0.3333, 0.5, 0.443], ["C", 0.5, 0.8333, 0.443], ["C", 0.5, 0.3333, 0.443], ["C", 0.6667, 0.6667, 0.443], ["C", 0.8333, 0.0, 0.443], ["C", 0.6667, 0.1667, 0.443], ["C", 0.8333, 0.5, 0.443], ["C", 0.0, 0.8333, 0.443], ["C", 0.0, 0.3333, 0.443], ["Si", 0.1667, 0.6667, 0.4045], ["Si", 0.3333, 0.0, 0.4045], ["Si", 0.1667, 0.1667, 0.4045], ["Si", 0.3333, 0.5, 0.4045], ["Si", 0.5, 0.8333, 0.4045], ["Si", 0.5, 0.3333, 0.4045], ["Si", 0.6667, 0.6667, 0.4045], ["Si", 0.8333, 0.0, 0.4045], ["Si", 0.6667, 0.1667, 0.4045], ["Si", 0.8333, 0.5, 0.4045], ["Si", 0.0, 0.8333, 0.4045], ["Si", 0.0, 0.3333, 0.4045], ["C", 1.0, 0.5, 0.3918], ["C", 0.1667, 0.8333, 0.3918], ["C", 0.0, 0.0, 0.3918], ["C", 0.1667, 0.3333, 0.3918], ["C", 0.3333, 0.6667, 0.3918], ["C", 0.3333, 0.1667, 0.3918], ["C", 0.5, 0.5, 0.3918], ["C", 0.6667, 0.8333, 0.3918], ["C", 0.5, 1.0, 0.3918], ["C", 0.6667, 0.3333, 0.3918], ["C", 0.8333, 0.6667, 0.3918], ["C", 0.8333, 0.1667, 0.3918], ["Si", 1.0, 0.5, 0.3532], ["Si", 0.1667, 0.8333, 0.3532], ["Si", 0.0, 0.0, 0.3532], ["Si", 0.1667, 0.3333, 0.3532], ["Si", 0.3333, 0.6667, 0.3532], ["Si", 0.3333, 0.1667, 0.3532], ["Si", 0.5, 0.5, 0.3532], ["Si", 0.6667, 0.8333, 0.3532], ["Si", 0.5, 1.0, 0.3532], ["Si", 0.6667, 0.3333, 0.3532], ["Si", 0.8333, 0.6667, 0.3532], ["Si", 0.8333, 0.1667, 0.3532], ["C", 0.1667, 0.6667, 0.3404], ["C", 0.3333, 0.0, 0.3404], ["C", 0.1667, 0.1667, 0.3404], ["C", 0.3333, 0.5, 0.3404], ["C", 0.5, 0.8333, 0.3404], ["C", 0.5, 0.3333, 0.3404], ["C", 0.6667, 0.6667, 0.3404], ["C", 0.8333, 0.0, 0.3404], ["C", 0.6667, 0.1667, 0.3404], ["C", 0.8333, 0.5, 0.3404], ["C", 0.0, 0.8333, 0.3404], ["C", 0.0, 0.3333, 0.3404], ["H", 0.1667, 0.6667, 0.3186], ["H", 0.3333, 0.0, 0.3186], ["H", 0.1667, 0.1667, 0.3186], ["H", 0.3333, 0.5, 0.3186], ["H", 0.5, 0.8333, 0.3186], ["H", 0.5, 0.3333, 0.3186], ["H", 0.6667, 0.6667, 0.3186], ["H", 0.8333, 0.0, 0.3186], ["H", 0.6667, 0.1667, 0.3186], ["H", 0.8333, 0.5, 0.3186], ["H", 0.0, 0.8333, 0.3186], ["H", 0.0, 0.3333, 0.3186], ["Si", 0.0021, 0.5235, 0.003], ["Si", 0.1456, 0.8144, 0.0042], ["Si", 0.002, 0.0093, 0.9991], ["Si", 0.1741, 0.3375, 1.0], ["Si", 0.3325, 0.6675, 0.9993], ["Si", 0.3256, 0.157, 0.9964], ["Si", 0.5098, 0.5004, 0.9973], ["Si", 0.6708, 0.8389, 0.9982], ["Si", 0.5002, 0.9993, 0.9971], ["Si", 0.6636, 0.3272, 0.0089], ["Si", 0.8536, 0.6697, 0.0016], ["Si", 0.8343, 0.1744, 0.9958], ["C", 0.1731, 0.6677, 0.0163], ["C", 0.3263, 0.9911, 0.0106], ["C", 0.1684, 0.1694, 0.013], ["C", 0.3419, 0.5037, 0.0116], ["C", 0.5018, 0.8333, 0.0118], ["C", 0.4961, 0.3281, 0.0117], ["C", 0.6759, 0.67, 0.0101], ["C", 0.8349, 0.0066, 0.0114], ["C", 0.6664, 0.1634, 0.0133], ["C", 0.8268, 0.4956, 0.0154], ["C", 0.9985, 0.8438, 0.0149], ["C", 0.0032, 0.3441, 0.01], ["Si", 0.1691, 0.6667, 0.0531], ["Si", 0.3312, 0.9973, 0.0503], ["Si", 0.1669, 0.1666, 0.0509], ["Si", 0.3357, 0.5013, 0.0504], ["Si", 0.5001, 0.8332, 0.0503], ["Si", 0.4977, 0.3319, 0.0514], ["Si", 0.6688, 0.6681, 0.0502], ["Si", 0.8338, 0.0018, 0.0502], ["Si", 0.6665, 0.1645, 0.0517], ["Si", 0.8325, 0.4994, 0.0534], ["Si", 0.9993, 0.8366, 0.0524], ["Si", 0.0005, 0.3353, 0.0502], ["C", 0.1667, 0.5, 0.064], ["C", 0.3333, 0.8333, 0.064], ["C", 0.1667, 1.0, 0.064], ["C", 0.3333, 0.3333, 0.064], ["C", 0.5, 0.6667, 0.064], ["C", 0.5, 0.1667, 0.064], ["C", 0.6667, 0.5, 0.064], ["C", 0.8333, 0.8333, 0.064], ["C", 0.6667, 1.0, 0.064], ["C", 0.8333, 0.3333, 0.064], ["C", 0.0, 0.6667, 0.064], ["C", 0.0, 0.1667, 0.064], ["Si", 0.1667, 0.5, 0.1026], ["Si", 0.3333, 0.8333, 0.1026], ["Si", 0.1667, 1.0, 0.1026], ["Si", 0.3333, 0.3333, 0.1026], ["Si", 0.5, 0.6667, 0.1026], ["Si", 0.5, 0.1667, 0.1026], ["Si", 0.6667, 0.5, 0.1026], ["Si", 0.8333, 0.8333, 0.1026], ["Si", 0.6667, 1.0, 0.1026], ["Si", 0.8333, 0.3333, 0.1026], ["Si", 0.0, 0.6667, 0.1026], ["Si", 0.0, 0.1667, 0.1026], ["C", 0.1667, 0.6667, 0.1155], ["C", 0.3333, 0.0, 0.1155], ["C", 0.1667, 0.1667, 0.1155], ["C", 0.3333, 0.5, 0.1155], ["C", 0.5, 0.8333, 0.1155], ["C", 0.5, 0.3333, 0.1155], ["C", 0.6667, 0.6667, 0.1155], ["C", 0.8333, 0.0, 0.1155], ["C", 0.6667, 0.1667, 0.1155], ["C", 0.8333, 0.5, 0.1155], ["C", 0.0, 0.8333, 0.1155], ["C", 0.0, 0.3333, 0.1155], ["Si", 0.1667, 0.6667, 0.1539], ["Si", 0.3333, 0.0, 0.1539], ["Si", 0.1667, 0.1667, 0.1539], ["Si", 0.3333, 0.5, 0.1539], ["Si", 0.5, 0.8333, 0.1539], ["Si", 0.5, 0.3333, 0.1539], ["Si", 0.6667, 0.6667, 0.1539], ["Si", 0.8333, 0.0, 0.1539], ["Si", 0.6667, 0.1667, 0.1539], ["Si", 0.8333, 0.5, 0.1539], ["Si", 0.0, 0.8333, 0.1539], ["Si", 0.0, 0.3333, 0.1539], ["C", 1.0, 0.5, 0.1666], ["C", 0.1667, 0.8333, 0.1666], ["C", 0.0, 0.0, 0.1666], ["C", 0.1667, 0.3333, 0.1666], ["C", 0.3333, 0.6667, 0.1666], ["C", 0.3333, 0.1667, 0.1666], ["C", 0.5, 0.5, 0.1666], ["C", 0.6667, 0.8333, 0.1666], ["C", 0.5, 1.0, 0.1666], ["C", 0.6667, 0.3333, 0.1666], ["C", 0.8333, 0.6667, 0.1666], ["C", 0.8333, 0.1667, 0.1666], ["Si", 1.0, 0.5, 0.2052], ["Si", 0.1667, 0.8333, 0.2052], ["Si", 0.0, 0.0, 0.2052], ["Si", 0.1667, 0.3333, 0.2052], ["Si", 0.3333, 0.6667, 0.2052], ["Si", 0.3333, 0.1667, 0.2052], ["Si", 0.5, 0.5, 0.2052], ["Si", 0.6667, 0.8333, 0.2052], ["Si", 0.5, 1.0, 0.2052], ["Si", 0.6667, 0.3333, 0.2052], ["Si", 0.8333, 0.6667, 0.2052], ["Si", 0.8333, 0.1667, 0.2052], ["C", 0.1667, 0.6667, 0.2181], ["C", 0.3333, 0.0, 0.2181], ["C", 0.1667, 0.1667, 0.2181], ["C", 0.3333, 0.5, 0.2181], ["C", 0.5, 0.8333, 0.2181], ["C", 0.5, 0.3333, 0.2181], ["C", 0.6667, 0.6667, 0.2181], ["C", 0.8333, 0.0, 0.2181], ["C", 0.6667, 0.1667, 0.2181], ["C", 0.8333, 0.5, 0.2181], ["C", 0.0, 0.8333, 0.2181], ["C", 0.0, 0.3333, 0.2181], ["H", 0.1667, 0.6667, 0.2399], ["H", 0.3333, 0.0, 0.2399], ["H", 0.1667, 0.1667, 0.2399], ["H", 0.3333, 0.5, 0.2399], ["H", 0.5, 0.8333, 0.2399], ["H", 0.5, 0.3333, 0.2399], ["H", 0.6667, 0.6667, 0.2399], ["H", 0.8333, 0.0, 0.2399], ["H", 0.6667, 0.1667, 0.2399], ["H", 0.8333, 0.5, 0.2399], ["H", 0.0, 0.8333, 0.2399], ["H", 0.0, 0.3333, 0.2399], ["O", 0.5025, 0.5169, 0.5911], ["Sr", 0.4186, 0.2001, 0.7573], ["N", 0.8391, 0.1659, 0.5929], ["Sr", 0.1724, 0.2924, 0.649], ["O", 0.014, 0.2345, 0.7601], ["Al", 0.338, 0.5142, 0.6031], ["O", 0.396, 0.0044, 0.867], ["O", 0.2382, 0.1844, 0.7262], ["N", 0.5127, 0.0143, 0.9633], ["O", 0.8435, 0.6175, 0.8428], ["O", 0.7865, 0.1956, 0.6959], ["O", 0.3492, 0.5384, 0.6373], ["Sr", 0.8455, 0.5055, 0.6292], ["O", 0.0232, 0.4689, 0.7327], ["O", 0.3412, 0.1586, 0.5946], ["O", 0.6292, 0.9543, 0.9143], ["Sr", 0.6492, 0.13, 0.8748], ["Sr", 0.1617, 0.9655, 0.6297], ["Sr", 0.3615, 0.8045, 0.7595], ["O", 0.3966, 0.8919, 0.6483], ["O", 0.2993, 0.6606, 0.9668], ["Sr", 0.772, 0.4054, 0.7228], ["N", 0.1599, 0.316, 0.8342], ["O", 0.9306, 0.029, 0.8041], ["Sr", 0.0619, 0.6895, 0.8115], ["Sr", 0.7626, 0.1369, 0.7985], ["O", 0.8849, 0.6572, 0.7155], ["O", 0.1203, 0.8614, 0.9103], ["Al", 0.6184, 0.8285, 0.8882], ["O", 0.8672, 0.2969, 0.8451], ["O", 0.6258, 0.9186, 0.7658], ["N", 0.9823, 0.3614, 0.6447], ["O", 0.6593, 0.3274, 0.5929], ["Sr", 0.7136, 0.4695, 0.8015], ["Sr", 0.8435, 0.7802, 0.6768], ["Al", 0.1032, 0.1357, 0.8219], ["N", 0.3168, 0.1479, 0.9622], ["O", 0.1805, 0.3297, 0.9669], ["O", 0.8167, 0.654, 0.591], ["Sr", 0.4953, 0.0831, 0.6819], ["O", 0.0931, 0.5261, 0.9062], ["Al", 0.9898, 0.3325, 0.6077], ["Sr", 0.4696, 0.5434, 0.7259], ["O", 0.6717, 0.8494, 0.9646], ["N", 0.7239, 0.7424, 0.8958], ["O", 0.9978, 0.491, 0.5917], ["Sr", 0.5742, 0.0617, 0.613], ["Sr", 0.4407, 0.7443, 0.8333], ["O", 0.5479, 0.4619, 0.7658], ["Sr", 0.8978, 0.4896, 0.8762], ["Sr", 0.7631, 0.9799, 0.722], ["Sr", 0.609, 0.5286, 0.8681], ["Sr", 0.263, 0.879, 0.9479], ["O", 0.2057, 0.1529, 0.7902], ["Sr", 0.0369, 0.4194, 0.9469], ["Sr", 0.0561, 0.2784, 0.7099], ["O", 0.1368, 0.5696, 0.8466], ["O", 0.0161, 0.0164, 0.9656], ["Al", 0.6767, 0.6711, 0.6061], ["O", 0.0263, 0.7267, 0.6536], ["N", 0.776, 0.0213, 0.6451], ["N", 0.9566, 0.9344, 0.7478], ["O", 0.0034, 0.434, 0.7955], ["Al", 0.0323, 0.0851, 0.7717], ["N", 0.1679, 0.351, 0.5948], ["O", 0.6575, 0.9195, 0.8565], ["N", 0.6746, 0.8337, 0.5947], ["O", 0.0187, 0.0253, 0.6916], ["O", 0.3026, 0.3952, 0.6911], ["Sr", 0.3571, 0.4344, 0.7964], ["O", 0.5144, 0.294, 0.7098], ["Al", 0.8121, 0.2028, 0.6588], ["Sr", 0.5669, 0.2874, 0.9428], ["O", 0.904, 0.668, 0.7747], ["Al", 0.1051, 0.0026, 0.7206], ["Al", 0.0417, 0.3955, 0.8296], ["O", 0.6128, 0.7593, 0.7015], ["Sr", 0.2407, 0.7562, 0.8827], ["N", 0.9993, 0.6661, 0.9788], ["Al", 0.9803, 0.7681, 0.7448], ["Sr", 0.5025, 0.3388, 0.6294], ["Sr", 0.2023, 0.4158, 0.8818], ["Al", 0.6681, 0.0102, 0.9486], ["O", 0.1764, 0.2269, 0.9156], ["O", 0.3442, 0.6698, 0.5897], ["O", 0.6637, 0.2393, 0.6484], ["Sr", 0.105, 0.6775, 0.6969], ["O", 0.6476, 0.3494, 0.8966], ["Sr", 0.234, 0.0784, 0.8858], ["O", 0.4292, 0.6785, 0.8865], ["Sr", 0.8512, 0.8494, 0.8481], ["Sr", 0.5432, 0.769, 0.6556], ["Sr", 0.7271, 0.7677, 0.7793], ["Al", 0.1738, 0.1791, 0.9495], ["Sr", 0.48, 0.6479, 0.9366], ["O", 0.3166, 0.8324, 0.8044], ["O", 0.1175, 0.0105, 0.8429], ["Sr", 0.896, 0.81, 0.9313], ["O", 0.179, 0.8299, 0.5927], ["N", 0.8236, 0.1812, 0.9616], ["Sr", 0.3566, 0.0522, 0.8212], ["N", 0.1774, 0.8761, 0.7306], ["O", 0.9851, 0.9975, 0.5951], ["O", 0.6739, 0.6159, 0.6392], ["O", 0.5736, 0.6212, 0.8216], ["O", 0.2743, 0.5397, 0.7628], ["Al", 0.081, 0.4287, 0.7635], ["Sr", 0.2003, 0.6759, 0.6281], ["Al", 0.3458, 0.2582, 0.696], ["O", 0.581, 0.2134, 0.7991], ["O", 0.5334, 0.4951, 0.9647], ["O", 0.3292, 0.174, 0.6637], ["Al", 0.8276, 0.0048, 0.6104]]}, "definitions": "The barrier for holes is the channel's valence edge less the insulator's, and that for electrons is the insulator's conduction edge less the channel's. By our own rule, the glass's valence edge passes over one filled level for every 20 anions, which in oxides usually puts it 0.2 to 0.7 eV under the highest, and with nitrogen can put it further. Its conduction edge passes over up to as many empty levels that are spread over fewer than ten atoms.", "run_times": ["r²SCAN and HSE06 on the channel's crystal (8 atoms): 8 s on 16 vCPUs (Intel Xeon).", "melt, quench and vibrations of the glass with PET-MAD, 6 runs (110 atoms): 1,817 to 2,753 s each on 4 vCPUs (AMD EPYC).", "r²SCAN relaxation of the glass in the DFT code, 6 runs (110 atoms): 222 to 830 s each on 16 vCPUs (AMD EPYC, Intel Xeon).", "levels of the glass in the DFT code, once with HSE06 and twice with dielectric-dependent PBE0, 6 runs (110 atoms): 253 to 592 s each on 16 vCPUs (AMD EPYC, Intel Xeon).", "melt and quench of the insulator on the channel with PET-MAD, 10 runs (281 atoms): 626 to 1,170 s each on 16 vCPUs (AMD EPYC, Intel Xeon).", "r²SCAN relaxation of the stack in the DFT code, 10 runs (377 atoms): 323 to 743 s each on 16 vCPUs (AMD EPYC, Intel Xeon)."]}